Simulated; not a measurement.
{"film": "hydrogenated amorphous silicon nitride (SiN:H) with 20% H", "guest": "Re", "method": "Plane-wave PAW DFT in our DFT code, at Γ, in fixed periodic cells with one added atom of the guest. Many starts were proposed by a learned potential, and r²SCAN found every structure here, with a cutoff of 330 eV, coarse grids and a held total spin. Energies are single points at those structures, with a free spin and the program's search for lower electronic states, in r²SCAN, r²SCAN+rVV10 and PBEsol at 570 eV, and in HSE06 and DD-PBE0 at 510 eV. (The cutoffs are smooth, and the program's warnings quote their upper ends, 10% higher.) Another method may prefer another site, spin or path than r²SCAN's. DD-PBE0 is PBE0 with 1/ε∞ of exact exchange, here 0.28. A full shell with a wide gap was tested for a magnetic state only in r²SCAN. There is no spin–orbit coupling, and no thermal or zero-point term. A cell's highest filled and lowest empty Kohn–Sham levels are given where they lie at the guest, shifted for its images, which can put them outside the gap.", "cells": "The film is modelled by 5 periodic cells, with no surface, which were chosen from 12 for a low energy and a wide gap. Each was built from chosen groups, with no dangling bond, by Wooten, Winer and Weaire's bond switching on our own rough springs, at a chosen 2.5 g/cm³, so its chemistry is assumed, and a deposited film has more defects. The learned potential PET-MAD-S 1.6 then relaxed each, with or without a brief anneal, and kept whichever of 40 or more local disturbances lowered it, and r²SCAN+rVV10 relaxed it to zero stress. This record uses 4 of them. Once relaxed, the fourth has one twofold N.", "check_against_measurements": "We found no measured energy of solution or charge level to check these against. Ten ions' bonds in silica, two silicate glasses and As₂Se₃ were a mean of 3.7% from those in X-ray absorption, and mostly too long, which missed our mark of 3%. The measured ions have compensating charges nearby, which these lack, and six are in a glass of another composition.", "known_errors": "Cells scatter by a median 0.14 eV, and in 10 trials another seed's first search moved the stablest energy by a mean of 0.15 eV (each about 6% of a typical one), and at worst by 0.65 eV. In cells four times as large, 9 energies at charge +1 moved by a mean of 0.02 eV (about 1%), 16 at +2 by 0.10 eV (2%), and 10 at higher charges by 0.25 eV (5%), and at worst by 0.53 eV. About a tenth of charged sites have a potential that is centred away from the guest, and can be further off. VASP's r²SCAN, at the same structures, differed from 21 energies of solution by a mean of 0.04 eV (1.5%). A search twice as hard found a site over 0.1 eV lower for 16 of 81 charges, and ended that much higher for 3. Real films have rarer and deeper sites, and other defects, than a few small cells do, and their density may differ.", "film_alone": {"atoms_in_a_cell": {"Si": 44, "N": 62, "H": 26}, "density_g_per_cm3": 2.55, "r²SCAN_permittivity_at_Γ_as_a_median_of_three_cells": {"static": 6.71, "optical": 3.53}, "gap_at_Γ_eV": {"r²SCAN": 4.3, "r²SCAN+rVV10": 4.19, "PBEsol": 3.71, "HSE06": 5.17, "DD-PBE0": 6.19}, "flaws_summed_over_these_cells": {"N with 4 bonds": 1, "N with 2 bonds": 1}}, "definitions": "An energy of solution is that of moving one atom from its own crystal (hcp Re, relaxed in each semilocal method on a dense mesh), or from the vacuum, to the lowest site found in a cell. Any electrons go to or from the middle of that method's gap. A real contact sets another Fermi level, and each eV higher adds the charge × 1 eV, so a negative energy needn't mean that the metal dissolves. A charge is the whole cell's, and needn't be the guest's oxidation state. Its images are corrected by Kumagai and Oba's scheme. Charges from 0 to +4 were tried. A learned potential relaxed over 100 starts in a cell, in its voids and its bonds, and at each charge r²SCAN relaxed the lowest few and some others. The guest replaces no atom, so a slow reaction with the film could end lower. A charge has values only if r²SCAN leaves no loose electron, hole or spin in the film in at least half of the cells, though the film's own bonds may take up or give a pair of electrons. A level under 0 or over the gap lies in a band. Two of the film's atoms count as bonded up to 0.33 Å over their covalent radii's sum, unless both are Si, Ge, B or P and they share two or more N, O or C neighbours. A bond is listed as broken or made only if their distance also changes by over 0.5 Å, and a metal's contacts with metals, Si or Ge aren't listed.", "stablest_charge_at_mid-gap": {"r²SCAN": "0", "r²SCAN+rVV10": "0", "PBEsol": "0", "HSE06": "0", "DD-PBE0": "0"}, "its_mean_energy_of_solution_eV": {"from_its_crystal": {"r²SCAN": 3.16, "r²SCAN+rVV10": 3.1, "PBEsol": 2.98}, "from_the_free_atom": {"r²SCAN": -4.34, "r²SCAN+rVV10": -4.86, "PBEsol": -5.81, "HSE06": -3.72, "DD-PBE0": -3.62}}, "references'_moments_μB": {"the_free_atom": 5.0}, "mean_charge_levels_over_the_valence_edge_eV": {"r²SCAN": {"+4/+3": -0.46, "+3/+2": 0.3, "+2/+1": 0.32, "+1/0": 1.72}, "r²SCAN+rVV10": {"+4/+3": -0.46, "+3/+2": 0.3, "+2/+1": 0.32, "+1/0": 1.71}, "PBEsol": {"+4/+3": -0.54, "+3/+1": 0.14, "+1/0": 1.61}, "HSE06": {"+4/+3": 0.12, "+3/+1": 1.03, "+1/0": 2.35}, "DD-PBE0": {"+4/+3": 0.64, "+3/+1": 1.58, "+1/0": 2.88}}, "methods_agree_on": {"the_stablest_charge": true, "the_sign_from_its_crystal": true, "the_sign_from_the_free_atom": true}, "by_charge": {"0": {"mean_from_its_crystal_eV": {"r²SCAN": 3.16, "r²SCAN+rVV10": 3.1, "PBEsol": 2.98}, "mean_from_the_free_atom_eV": {"r²SCAN": -4.34, "r²SCAN+rVV10": -4.86, "PBEsol": -5.81, "HSE06": -3.72, "DD-PBE0": -3.62}, "r²SCAN_lowest_sites": {"cell 1": {"from_its_crystal_eV": 3.38, "film's_bonds_changed": {"broken": {"Si–H": 2, "Si–N": 1}}, "neighbours_Å": "H 1.66, H 1.68, H 1.93, N 2.07, Si 2.20", "guest's_Bader_charge_e": -0.12, "cell's_moment_μB": 1.0, "guest's_Hirshfeld_moment_μB": 0.59, "highest_filled_level": {"over_the_film's_valence_edge_eV": 1.0, "share_on_the_guest": 0.39}, "lowest_empty_level": {"over_the_film's_valence_edge_eV": 2.27, "share_on_the_guest": 0.36}, "atoms_within_3.6_Å_of_the_guest_xyz": "H -0.19 -1.12 1.22; H 0.77 1.49 0.08; H -0.17 0.88 -1.71; N -1.69 -0.90 -0.78; Si -1.32 1.29 1.19; Si 1.30 -0.10 2.01; Si -1.62 0.35 -1.94; N 2.32 0.31 -2.12; H 2.05 1.28 -2.08; H 2.69 1.46 1.01; H -1.14 -2.91 -1.28; N 2.57 1.10 1.95; N -2.14 2.61 0.49; N -2.00 1.06 2.70"}, "cell 2": {"from_its_crystal_eV": 3.71, "film's_bonds_changed": {"broken": {"Si–N": 1}, "made": {"Si–N": 1}}, "neighbours_Å": "H 1.69, N 2.21, N 2.22, N 2.24, N 2.31, Si 2.58", "guest's_Bader_charge_e": 0.7, "cell's_moment_μB": 1.0, "guest's_Hirshfeld_moment_μB": 0.68, "highest_filled_level": {"over_the_film's_valence_edge_eV": 1.27, "share_on_the_guest": 0.51}, "lowest_empty_level": {"over_the_film's_valence_edge_eV": 2.45, "share_on_the_guest": 0.52}, "atoms_within_3.6_Å_of_the_guest_xyz": "H -0.52 -0.99 1.27; N -0.61 1.59 1.40; N 1.79 1.31 -0.17; N -2.21 0.06 -0.36; N 0.06 -2.01 -1.14; Si 1.36 -0.95 1.76; Si 0.52 0.80 -2.40; H -1.27 2.14 0.84; Si 0.90 2.34 0.90; H -2.59 0.78 0.27; Si 1.70 -2.32 -0.57; Si 3.17 0.23 -0.02; Si -2.31 0.58 -2.11; N 1.59 -2.60 1.12; Si -0.29 -1.60 -2.83; Si -2.98 -1.46 0.28; N -1.02 1.57 -2.75; N 0.39 3.34 -0.39; N 2.92 0.03 1.76; N 3.05 -1.28 -0.88; N -1.91 -2.83 0.55; N -1.88 -0.95 -2.75"}, "cell 3": {"from_its_crystal_eV": 3.21, "film's_bonds_changed": {"broken": {"Si–H": 1, "Si–N": 1}}, "neighbours_Å": "H 1.62, N 2.00, N 2.26, N 2.27, Si 2.31, N 2.62", "guest's_Bader_charge_e": 0.47, "cell's_moment_μB": 1.0, "guest's_Hirshfeld_moment_μB": 0.72, "highest_filled_level": {"over_the_film's_valence_edge_eV": 1.3, "share_on_the_guest": 0.5}, "lowest_empty_level": {"over_the_film's_valence_edge_eV": 2.88, "share_on_the_guest": 0.54}, "atoms_within_3.6_Å_of_the_guest_xyz": "H 1.16 -0.90 -0.70; N -1.99 -0.16 -0.11; N -0.13 0.74 -2.14; N 1.96 1.14 0.10; Si 0.51 -0.76 2.12; Si -0.18 -2.06 -1.09; N -0.83 1.87 1.63; H 1.80 1.68 0.97; H -1.63 1.25 1.73; H -2.47 -1.04 -0.21; H 0.74 0.53 -2.62; Si -2.79 1.03 -1.03; Si 3.09 -0.15 0.62; N -1.75 2.48 -0.89; N 2.31 -0.83 2.02; Si -0.49 2.38 -2.10; H 1.06 -2.99 0.76; N -0.77 -1.68 -2.73; H 1.11 -2.81 -1.34; H -2.34 -1.97 1.35; Si -1.30 -0.12 -3.16; Si -1.23 3.21 0.62; N -0.41 -2.12 2.79; N 3.31 -0.84 -0.98; N 0.26 0.36 3.53; Si 2.34 2.47 -1.09"}, "cell 4": {"from_its_crystal_eV": 2.34, "film's_bonds_changed": {"broken": {"Si–H": 1, "Si–N": 2}, "made": {"Si–N": 1}}, "neighbours_Å": "H 1.67, N 2.02, N 2.26, N 2.28, Si 2.30, N 2.34, Si 2.52", "guest's_Bader_charge_e": 0.8, "cell's_moment_μB": 1.0, "guest's_Hirshfeld_moment_μB": 0.57, "highest_filled_level": {"over_the_film's_valence_edge_eV": 1.37, "share_on_the_guest": 0.39}, "lowest_empty_level": {"over_the_film's_valence_edge_eV": 2.67, "share_on_the_guest": 0.39}, "atoms_within_3.6_Å_of_the_guest_xyz": "H -0.61 -0.78 -1.34; N 1.35 1.50 -0.09; N 0.36 0.73 2.11; N 0.63 -1.85 1.17; Si -1.13 1.74 -1.00; N -1.75 -1.22 0.97; Si 1.77 -0.85 -1.59; H -2.53 -1.20 0.31; H 1.55 -2.22 0.94; Si 0.73 -0.90 2.63; Si -0.85 -2.70 0.81; Si 1.76 1.98 1.58; Si 1.37 2.67 -1.35; N -0.28 3.25 -1.08; N 3.29 -0.08 -1.20; N -1.06 -3.26 -0.83; H -2.48 1.95 -1.62; N 1.94 -2.72 -1.30"}}}, "+1": {"mean_from_its_crystal_eV": {"r²SCAN": 3.58, "r²SCAN+rVV10": 3.49, "PBEsol": 3.22}, "mean_from_the_free_atom_eV": {"r²SCAN": -3.92, "r²SCAN+rVV10": -4.47, "PBEsol": -5.56, "HSE06": -3.49, "DD-PBE0": -3.4}, "r²SCAN_lowest_sites": {"cell 1": {"from_its_crystal_eV": 4.34, "charge_correction_in_that_eV": 0.24, "film's_bonds_changed": {"broken": {"Si–N": 1}}, "neighbours_Å": "H 1.66, H 1.68, H 1.95, N 1.99, Si 2.23", "guest's_Bader_charge_e": 0.08, "cell's_moment_μB": 0, "lowest_empty_level": {"over_the_film's_valence_edge_eV": 1.39, "share_on_the_guest": 0.46}, "atoms_within_3.6_Å_of_the_guest_xyz": "H -0.20 -1.11 1.21; H 0.35 1.59 0.42; H -0.23 0.92 -1.70; N -1.67 -0.84 -0.68; Si -1.36 1.24 1.25; Si 1.23 -0.20 2.12; Si -1.66 0.37 -1.92; N 2.23 0.27 -1.97; H 2.18 1.29 -2.06; N 2.42 1.04 1.96; H 2.95 1.18 1.11; N -2.16 2.56 0.54; H -1.15 -3.00 -1.34; N -2.02 0.98 2.75; N 3.13 -1.72 -0.30"}, "cell 2": {"from_its_crystal_eV": 4.06, "charge_correction_in_that_eV": 0.26, "film's_bonds_changed": {"broken": {"Si–H": 1, "Si–N": 1}}, "neighbours_Å": "H 1.62, N 2.05, N 2.16, N 2.18, Si 2.29, N 2.64", "guest's_Bader_charge_e": 0.29, "cell's_moment_μB": 0, "highest_filled_level": {"over_the_film's_valence_edge_eV": 0.18, "share_on_the_guest": 0.41}, "lowest_empty_level": {"over_the_film's_valence_edge_eV": 2.72, "share_on_the_guest": 0.41}, "atoms_within_3.6_Å_of_the_guest_xyz": "H -0.46 -0.94 1.24; N 1.75 0.37 -0.99; N -2.09 -0.14 -0.54; N -0.81 1.63 1.19; Si 0.85 2.03 0.64; Si 1.54 -1.07 1.46; N 0.34 -2.18 -1.45; H -2.61 0.55 -0.01; H -1.46 2.22 0.66; N -0.53 1.23 -2.58; Si 1.13 0.62 -2.61; Si -2.02 0.32 -2.29; N 0.71 3.09 -0.73; Si -2.80 -1.71 -0.02; N 1.77 -2.73 0.77; N 3.11 -0.13 1.26; Si 1.99 -2.58 -0.92; N -1.65 -3.00 0.23; Si 3.40 -0.09 -0.51"}, "cell 3": {"from_its_crystal_eV": 2.88, "charge_correction_in_that_eV": 0.22, "film's_bonds_changed": {"broken": {"Si–H": 1}}, "neighbours_Å": "H 1.64, H 1.65, N 2.17, N 2.23, Si 2.29, N 2.29, N 2.42", "guest's_Bader_charge_e": 0.33, "cell's_moment_μB": 0, "highest_filled_level": {"over_the_film's_valence_edge_eV": 0.35, "share_on_the_guest": 0.53}, "atoms_within_3.6_Å_of_the_guest_xyz": "H -0.80 0.17 1.42; H 1.07 -1.25 -0.10; N -2.04 -0.66 -0.34; N 0.08 0.51 -2.17; Si -0.93 -1.87 -0.94; N 2.01 1.08 0.18; Si 0.52 -0.76 2.16; N -1.32 1.93 -0.63; H 1.85 1.61 1.05; H -2.52 -0.95 0.50; H 0.91 0.22 -2.69; Si -2.69 0.80 -0.99; Si -0.26 2.17 -2.02; Si 3.13 -0.22 0.71; N 2.32 -0.87 2.12; N -1.00 -1.76 -2.66; H 1.04 -3.10 0.83; Si -1.28 -0.17 -3.20; N -1.29 2.36 2.17; Si -1.22 3.16 0.69; N 3.33 -0.91 -0.88; Si 2.45 2.41 -0.97; N 0.25 0.34 3.57; N -0.40 -2.15 2.86"}, "cell 4": {"from_its_crystal_eV": 3.05, "charge_correction_in_that_eV": 0.26, "film's_bonds_changed": {"broken": {"Si–H": 1, "Si–N": 2}, "made": {"Si–N": 1}}, "neighbours_Å": "H 1.67, N 1.89, N 2.22, N 2.22, Si 2.33, N 2.37, Si 2.57", "guest's_Bader_charge_e": 0.93, "cell's_moment_μB": 0, "highest_filled_level": {"over_the_film's_valence_edge_eV": 0.01, "share_on_the_guest": 0.4}, "lowest_empty_level": {"over_the_film's_valence_edge_eV": 1.44, "share_on_the_guest": 0.4}, "atoms_within_3.6_Å_of_the_guest_xyz": "H -0.57 -0.74 -1.39; N 1.19 1.47 -0.09; N 0.52 -1.85 1.11; N 0.28 0.70 2.09; Si -1.15 1.65 -1.18; N -1.83 -1.21 0.91; Si 1.72 -0.93 -1.67; H 1.44 -2.23 0.88; Si 0.64 -0.93 2.61; H -2.61 -1.18 0.26; Si -0.96 -2.72 0.76; Si 1.67 1.97 1.61; Si 1.29 2.67 -1.41; N 3.17 -0.08 -1.22; N -0.37 3.19 -1.11; H -2.47 1.75 -1.88; N -1.14 -3.27 -0.88; N 1.86 -2.75 -1.34"}}}, "+2": {"mean_from_its_crystal_eV": {"r²SCAN": 5.41, "r²SCAN+rVV10": 5.26, "PBEsol": 4.98}, "mean_from_the_free_atom_eV": {"r²SCAN": -2.09, "r²SCAN+rVV10": -2.7, "PBEsol": -3.81, "HSE06": -1.88, "DD-PBE0": -1.83}, "r²SCAN_lowest_sites": {"cell 1": {"from_its_crystal_eV": 6.56, "charge_correction_in_that_eV": 0.95, "film's_bonds_changed": {"broken": {"N–H": 1}}, "neighbours_Å": "H 1.66, H 1.71, N 1.88, H 2.02, N 2.13, N 2.30", "guest's_Bader_charge_e": 1.44, "cell's_moment_μB": 1.0, "guest's_Hirshfeld_moment_μB": 0.64, "lowest_empty_level": {"over_the_film's_valence_edge_eV": 0.27, "share_on_the_guest": 0.47}, "atoms_within_3.6_Å_of_the_guest_xyz": "H 1.65 -0.04 0.11; H 0.40 -1.31 -1.02; N -0.93 1.03 -1.27; H 0.54 -1.17 1.55; N -1.60 -0.22 1.38; N 0.27 1.89 1.28; Si -1.11 -2.13 -0.80; H 1.04 1.59 1.88; Si -0.86 -1.79 1.95; Si -1.28 1.47 2.03; N -2.56 -1.15 -0.93; Si -2.30 0.17 -1.98; H 2.49 -1.45 -1.00; Si -0.16 2.31 -2.20; Si -3.13 -0.87 0.65; N -1.25 -2.99 0.70; N 1.11 2.88 -1.25; Si 0.68 3.41 0.30; H 2.05 2.53 -1.40"}, "cell 2": {"from_its_crystal_eV": 5.66, "charge_correction_in_that_eV": 1.0, "film's_bonds_changed": {"broken": {"Si–H": 1}}, "neighbours_Å": "H 1.61, N 2.04, N 2.14, N 2.14, N 2.28", "guest's_Bader_charge_e": 0.94, "cell's_moment_μB": 1.0, "guest's_Hirshfeld_moment_μB": 0.76, "highest_filled_level": {"over_the_film's_valence_edge_eV": -0.42, "share_on_the_guest": 0.58}, "lowest_empty_level": {"over_the_film's_valence_edge_eV": 0.97, "share_on_the_guest": 0.57}, "atoms_within_3.6_Å_of_the_guest_xyz": "H -0.42 -0.83 1.32; N 1.70 0.93 -0.64; N -2.10 0.12 -0.42; N -0.40 1.80 1.10; N 0.35 -1.86 -1.28; Si 1.61 -0.86 1.58; Si 1.15 2.34 0.48; H -1.08 2.35 0.56; H -2.55 0.82 0.17; Si 1.11 1.03 -2.45; N -0.55 1.57 -2.46; Si -2.02 0.63 -2.17; Si 2.02 -2.27 -0.80; Si -2.82 -1.45 0.10; N -1.65 -2.73 0.34; N 1.90 -2.47 0.89; Si 0.02 -1.44 -2.98; N -1.59 -0.83 -2.90; N 3.14 0.17 1.41; Si 3.45 0.27 -0.34; Si -0.77 -3.33 -1.00; Si -1.15 2.03 2.70"}, "cell 3": {"from_its_crystal_eV": 4.62, "charge_correction_in_that_eV": 0.93, "film's_bonds_changed": {"broken": {"Si–H": 1}}, "neighbours_Å": "H 1.65, H 1.65, N 2.12, N 2.16, N 2.23, Si 2.36, N 2.37", "guest's_Bader_charge_e": 0.77, "cell's_moment_μB": 1.0, "guest's_Hirshfeld_moment_μB": 0.75, "lowest_empty_level": {"over_the_film's_valence_edge_eV": 0.26, "share_on_the_guest": 0.55}, "atoms_within_3.6_Å_of_the_guest_xyz": "H -0.64 0.34 1.48; H 1.04 -1.27 -0.17; N -1.98 -0.71 -0.26; N 0.05 0.47 -2.11; N 1.95 1.05 0.25; Si -0.96 -1.94 -0.94; N -1.33 1.88 -0.56; Si 0.48 -0.80 2.27; H 1.80 1.59 1.12; H 0.86 0.17 -2.64; H -2.50 -1.18 0.51; Si -0.31 2.15 -1.98; Si -2.72 0.74 -0.91; Si 3.10 -0.25 0.78; N 2.26 -0.89 2.17; N -1.01 -1.78 -2.63; H 1.00 -3.15 0.86; Si -1.34 -0.20 -3.15; Si -1.26 3.14 0.75; N -1.33 2.32 2.22; N 3.28 -0.95 -0.82; Si 2.41 2.39 -0.91"}, "cell 4": {"from_its_crystal_eV": 4.82, "charge_correction_in_that_eV": 0.95, "film's_bonds_changed": {"broken": {"Si–N": 2}, "made": {"Si–N": 1}}, "neighbours_Å": "H 1.78, N 1.84, N 2.15, N 2.18, N 2.33, Si 2.33", "guest's_Bader_charge_e": 1.26, "cell's_moment_μB": 1.0, "guest's_Hirshfeld_moment_μB": 0.86, "lowest_empty_level": {"over_the_film's_valence_edge_eV": 0.56, "share_on_the_guest": 0.57}, "atoms_within_3.6_Å_of_the_guest_xyz": "H 0.32 -0.62 -1.64; N 1.19 1.38 -0.22; N 0.29 0.67 2.03; N 0.55 -1.85 1.01; N -1.80 -1.23 0.82; Si -1.28 1.73 -0.91; H 1.50 -2.19 0.78; Si 0.66 -0.98 2.55; H -2.59 -1.20 0.16; Si -0.93 -2.75 0.67; Si 1.70 1.94 1.52; Si 1.95 -1.10 -1.97; Si 1.28 2.61 -1.55; N -0.37 3.15 -1.16; N 3.18 -0.14 -1.32; Si -0.97 1.30 3.16; H -2.72 1.93 -1.22; N -1.09 -3.26 -1.00"}}}, "+3": {"mean_from_its_crystal_eV": {"r²SCAN": 7.26, "r²SCAN+rVV10": 7.06, "PBEsol": 6.65}, "mean_from_the_free_atom_eV": {"r²SCAN": -0.24, "r²SCAN+rVV10": -0.9, "PBEsol": -2.13, "HSE06": -0.37, "DD-PBE0": -0.38}, "r²SCAN_lowest_sites": {"cell 1": {"from_its_crystal_eV": 8.34, "charge_correction_in_that_eV": 1.94, "film's_bonds_changed": {"broken": {"Si–N": 1}, "made": {"Si–N": 1}}, "neighbours_Å": "N 1.91, N 2.13, N 2.17, N 2.18, N 2.36, Si 2.48, N 2.77", "guest's_Bader_charge_e": 1.36, "cell's_moment_μB": 2.0, "guest's_Hirshfeld_moment_μB": 1.46, "highest_filled_level": {"over_the_film's_valence_edge_eV": -0.51, "share_on_the_guest": 0.47}, "lowest_empty_level": {"over_the_film's_valence_edge_eV": 0.78, "share_on_the_guest": 0.6}, "atoms_within_3.6_Å_of_the_guest_xyz": "N -1.62 0.28 -0.98; N 0.11 1.97 0.81; N 1.17 1.27 -1.31; N 1.59 -1.07 1.05; N -0.43 -1.84 -1.41; Si -1.42 1.22 1.61; H 2.01 1.33 -0.69; H 1.06 -1.93 1.21; N -1.58 -0.74 2.15; H -0.90 -2.54 -0.83; Si -1.68 -0.86 -2.22; Si 0.39 2.86 -0.68; Si -2.27 1.83 -0.96; N 2.10 -1.27 -1.85; Si 2.76 -1.46 -0.22; Si 1.55 2.21 1.82; Si 1.99 0.28 -2.61; N 1.06 1.00 2.97; Si 1.83 -0.52 2.79; N -2.82 1.80 0.71; Si 0.90 -2.40 -2.39; Si -2.81 -1.66 1.31; N -1.17 3.06 -1.32"}, "cell 2": {"from_its_crystal_eV": 7.58, "charge_correction_in_that_eV": 2.18, "film's_bonds_changed": {"broken": {"Si–H": 1}}, "neighbours_Å": "H 1.60, N 2.10, N 2.23, N 2.30, N 2.31, N 2.33, Si 2.35, N 2.44", "guest's_Bader_charge_e": 0.96, "cell's_moment_μB": 0, "highest_filled_level": {"over_the_film's_valence_edge_eV": -1.2, "share_on_the_guest": 0.55}, "lowest_empty_level": {"over_the_film's_valence_edge_eV": 1.26, "share_on_the_guest": 0.48}, "atoms_within_3.6_Å_of_the_guest_xyz": "H -0.75 -0.09 1.41; N 0.39 -1.32 -1.59; N -1.94 0.85 -0.73; N -1.41 -1.81 0.14; N 1.57 1.44 -0.89; N -0.25 2.11 0.97; Si 1.75 -0.12 1.57; N 1.69 -1.65 0.63; H -0.95 2.44 0.30; H -2.35 1.56 -0.12; Si -2.76 -0.64 -0.13; Si 2.07 -1.62 -1.07; Si 1.15 2.85 0.22; Si -0.75 -2.72 -1.27; Si 1.08 1.68 -2.66; Si 0.03 -0.81 -3.26; Si -1.28 -2.61 1.75; N 1.24 -0.50 3.15; Si -1.96 1.35 -2.46; N -1.51 -1.29 2.79; N 3.14 0.88 1.19; N -1.55 -0.17 -3.12; Si 3.40 0.93 -0.60"}, "cell 3": {"from_its_crystal_eV": 6.5, "charge_correction_in_that_eV": 1.93, "film's_bonds_changed": {"broken": {"Si–H": 1}, "made": {"Si–N": 2}}, "neighbours_Å": "H 1.62, H 1.66, N 2.15, N 2.20, N 2.22, N 2.33, N 2.38", "guest's_Bader_charge_e": 1.05, "cell's_moment_μB": 0, "highest_filled_level": {"over_the_film's_valence_edge_eV": -0.65, "share_on_the_guest": 0.61}, "lowest_empty_level": {"over_the_film's_valence_edge_eV": 1.47, "share_on_the_guest": 0.44}, "atoms_within_3.6_Å_of_the_guest_xyz": "H -0.80 -0.71 1.23; H 0.79 -1.46 -0.04; N -1.87 -0.89 -0.60; N 0.17 0.11 -2.19; N -0.54 1.46 1.59; N 2.20 0.78 -0.03; N -1.26 1.76 -0.97; Si 0.81 -1.13 1.98; H -2.40 -0.95 0.25; H -1.45 1.14 1.93; H 2.19 1.34 0.83; H 1.01 -0.33 -2.56; Si -0.07 1.81 -2.29; Si -0.85 2.77 0.47; Si -2.57 0.58 -1.33; Si -1.68 -2.55 -1.24; N 2.55 -1.27 1.81; Si 3.31 -0.56 0.42; N 0.58 -0.07 3.40; Si 0.46 1.64 3.02; H -1.98 -2.59 1.33; Si 2.67 2.05 -1.26"}, "cell 4": {"from_its_crystal_eV": 6.63, "charge_correction_in_that_eV": 1.9, "film's_bonds_changed": {"broken": {"Si–H": 1, "Si–N": 1}, "made": {"Si–N": 1}}, "neighbours_Å": "H 1.67, N 2.09, N 2.15, N 2.19, N 2.21, N 2.26", "guest's_Bader_charge_e": 1.29, "cell's_moment_μB": 2.0, "guest's_Hirshfeld_moment_μB": 1.45, "highest_filled_level": {"over_the_film's_valence_edge_eV": -0.49, "share_on_the_guest": 0.46}, "lowest_empty_level": {"over_the_film's_valence_edge_eV": 0.69, "share_on_the_guest": 0.56}, "atoms_within_3.6_Å_of_the_guest_xyz": "H -1.13 1.02 -0.68; N 0.14 -0.54 -2.01; N 1.18 1.79 -0.02; N 0.41 0.59 2.07; N -1.69 -1.21 0.75; N 0.64 -1.92 1.01; Si 1.70 -0.89 -1.57; H -2.45 -1.13 0.07; H -0.42 -0.24 -2.79; Si 0.77 -1.06 2.53; H 1.56 -2.28 0.76; Si 1.87 1.54 1.60; Si -0.85 -2.74 0.59; Si 0.01 3.08 0.37; H -1.07 2.70 1.24; N 3.16 0.03 -1.49; N -1.06 -3.17 -1.09; Si 1.40 2.80 -1.61; Si -0.89 1.28 3.17"}}}, "+4": {"mean_from_its_crystal_eV": {"r²SCAN": 9.88, "r²SCAN+rVV10": 9.61, "PBEsol": 9.04}, "mean_from_the_free_atom_eV": {"r²SCAN": 2.37, "r²SCAN+rVV10": 1.65, "PBEsol": 0.26, "HSE06": 2.09, "DD-PBE0": 2.08}, "r²SCAN_lowest_sites": {"cell 1": {"from_its_crystal_eV": 10.42, "charge_correction_in_that_eV": 3.52, "film's_bonds_changed": {"broken": {"Si–N": 1}, "made": {"Si–N": 1}}, "neighbours_Å": "N 1.86, N 2.07, N 2.19, N 2.20, N 2.24, N 2.27", "guest's_Bader_charge_e": 1.72, "cell's_moment_μB": 1.0, "guest's_Hirshfeld_moment_μB": 0.73, "highest_filled_level": {"over_the_film's_valence_edge_eV": -1.47, "share_on_the_guest": 0.59}, "lowest_empty_level": {"over_the_film's_valence_edge_eV": -0.04, "share_on_the_guest": 0.58}, "atoms_within_3.6_Å_of_the_guest_xyz": "N -1.77 0.34 -0.45; N 1.03 1.55 -0.91; N -0.21 1.80 1.22; N 1.21 -0.99 1.55; N -0.82 -1.83 -1.00; N 1.62 -1.08 -1.17; H 1.85 1.64 -0.25; H 0.62 -1.81 1.71; H -1.24 -2.42 -0.28; Si 1.71 0.42 -2.14; Si -2.05 -0.81 -1.73; Si 2.45 -1.43 0.38; Si 0.07 2.94 -0.16; Si -1.75 1.22 2.20; Si 0.55 -2.36 -1.91; Si -2.54 1.88 -0.41; N -1.94 -0.58 2.71; Si 1.20 2.21 2.31; N -1.49 3.14 -0.78; N -1.63 -0.07 -3.17"}, "cell 2": {"from_its_crystal_eV": 10.53, "charge_correction_in_that_eV": 3.79, "film's_bonds_changed": {"broken": {"Si–H": 1}, "made": {"N–H": 1}}, "neighbours_Å": "N 2.07, N 2.20, N 2.25, N 2.31, H 2.36, N 2.37, Si 2.37, N 2.46", "guest's_Bader_charge_e": 0.93, "cell's_moment_μB": 1.0, "guest's_Hirshfeld_moment_μB": 0.78, "highest_filled_level": {"over_the_film's_valence_edge_eV": -1.64, "share_on_the_guest": 0.61}, "lowest_empty_level": {"over_the_film's_valence_edge_eV": -0.56, "share_on_the_guest": 0.58}, "atoms_within_3.6_Å_of_the_guest_xyz": "N 0.40 -1.34 -1.53; N -1.93 0.83 -0.64; N 1.55 1.41 -0.83; N -1.43 -1.80 0.19; H -1.26 -0.44 1.94; N -0.27 2.08 1.09; Si 1.74 -0.12 1.61; N 1.68 -1.65 0.69; H -0.97 2.44 0.44; H -2.34 1.56 -0.06; Si 2.09 -1.64 -1.02; Si -2.81 -0.66 -0.10; Si 1.14 2.83 0.31; Si -0.75 -2.73 -1.22; Si 1.08 1.66 -2.59; N -1.47 -1.11 2.71; Si 0.04 -0.82 -3.20; Si -1.95 1.33 -2.41; Si -1.28 -2.62 1.76; N -1.55 -0.19 -3.06; N 1.24 -0.48 3.21; N 3.13 0.88 1.25; Si 3.40 0.92 -0.54"}, "cell 3": {"from_its_crystal_eV": 9.33, "charge_correction_in_that_eV": 3.61, "film's_bonds_changed": {"broken": {"Si–H": 1}, "made": {"Si–N": 2}}, "neighbours_Å": "H 1.62, H 1.67, N 2.13, N 2.18, N 2.18, N 2.25, N 2.29", "guest's_Bader_charge_e": 1.5, "cell's_moment_μB": 1.0, "guest's_Hirshfeld_moment_μB": 0.82, "lowest_empty_level": {"over_the_film's_valence_edge_eV": -0.97, "share_on_the_guest": 0.61}, "atoms_within_3.6_Å_of_the_guest_xyz": "H -0.64 -0.90 1.19; H 0.69 -1.52 -0.09; N -1.84 -0.92 -0.55; N 0.17 0.06 -2.17; N -0.57 1.38 1.59; N 2.13 0.71 -0.02; N -1.23 1.70 -0.92; Si 0.82 -1.19 2.07; H -2.38 -1.00 0.31; H 2.14 1.26 0.85; H -1.49 1.05 1.92; H 1.01 -0.38 -2.54; Si -0.08 1.78 -2.30; Si -0.89 2.75 0.51; Si -2.60 0.52 -1.32; Si -1.71 -2.61 -1.20; N 2.53 -1.32 1.82; Si 3.31 -0.62 0.43; Si 0.44 1.58 3.06; N 0.55 -0.12 3.43; Si 2.65 2.00 -1.25; N 1.25 2.74 -1.97"}, "cell 4": {"from_its_crystal_eV": 9.24, "charge_correction_in_that_eV": 3.52, "film's_bonds_changed": {"broken": {"Si–H": 1, "Si–N": 1}, "made": {"Si–N": 1}}, "neighbours_Å": "H 1.65, N 1.95, N 2.08, N 2.16, N 2.21, N 2.25", "guest's_Bader_charge_e": 1.54, "cell's_moment_μB": 1.0, "guest's_Hirshfeld_moment_μB": 0.79, "lowest_empty_level": {"over_the_film's_valence_edge_eV": -0.64, "share_on_the_guest": 0.48}, "atoms_within_3.6_Å_of_the_guest_xyz": "H -1.15 0.96 -0.70; N 0.19 -0.42 -1.89; N 1.12 1.76 0.06; N -1.64 -1.14 0.82; N 0.39 0.57 2.10; N 0.64 -1.90 1.03; Si 1.75 -0.94 -1.53; H -2.41 -1.02 0.15; H -0.35 -0.10 -2.69; H 1.56 -2.27 0.80; Si 0.76 -1.07 2.59; Si 1.86 1.53 1.68; Si -0.86 -2.74 0.64; Si -0.03 3.09 0.44; H -1.12 2.68 1.29; N 3.15 0.02 -1.42; N -1.06 -3.15 -1.04; Si 1.37 2.79 -1.57; Si -0.90 1.28 3.23"}}}}, "doubts": ["Some of these results are doubtful; see the notes after them."], "notes_on_the_results": {"doubts": ["No lower charge than the stablest was tried.", "At charge 0 in cell 2, the film ends 0.31 eV lower in r²SCAN once the guest is taken out again, and that gain isn't counted.", "At charge +1 in cell 2, the film ends 0.31 eV lower in r²SCAN once the guest is taken out again, and that gain isn't counted.", "At charge +2 in cell 2, the film ends 0.31 eV lower in r²SCAN once the guest is taken out again, and that gain isn't counted.", "At charge +2 in cell 4, the guest binds to or undoes a flaw of the cell's own (N with 2 bonds), which may hold some of the charge, and may be rarer in a real film.", "At charge +3 in cell 2, the film ends 0.31 eV lower in r²SCAN once the guest is taken out again, and that gain isn't counted.", "At charge +3 in cell 4, the guest binds to or undoes a flaw of the cell's own (N with 2 bonds), which may hold some of the charge, and may be rarer in a real film.", "At charge +3, the cells' sites rank quite differently in PBEsol than in r²SCAN, so the mean there is probably too high, and its levels unsure.", "At charge +4 in cell 4, the guest binds to or undoes a flaw of the cell's own (N with 2 bonds), which may hold some of the charge, and may be rarer in a real film.", "At charge +4, the cells' sites rank quite differently in PBEsol than in r²SCAN, so the mean there is probably too high, and its levels unsure."]}, "run_times": ["the guest's starting places, by geometry alone, 4 runs: 11 to 12 s each on 4 vCPUs (AMD EPYC 9755).", "relaxations with a learned potential, and not DFT, 40 runs (133 atoms): 3 to 35 s each on one shared H100.", "relaxations at each charge, in r²SCAN at the searches' cutoff, in our DFT code, 4 runs (133 atoms): 290 to 353 s each on one H100.", "single points in r²SCAN, then r²SCAN+rVV10, then PBEsol, with the search for lower states, in our DFT code, 24 runs (132 to 133 atoms): 40 to 365 s each on 8 vCPUs (AMD EPYC, AMD EPYC 9755).", "single points in HSE06, then DD-PBE0, with the search for lower states, in our DFT code, 4 runs (132 atoms): 13 to 18 s each on one H200.", "relaxations of the film with the guest taken out, in r²SCAN at the searches' cutoff, in our DFT code, 4 runs (132 atoms): 425 to 592 s each on 4 vCPUs (AMD EPYC 9755).", "single points in HSE06, then DD-PBE0, with the search for lower states, in our DFT code, 20 runs (133 atoms): 26 to 40 s each on one H100.", "single points in r²SCAN, with the search for lower states, in our DFT code, 3 runs (132 atoms): 74 to 262 s each on 8 vCPUs (AMD EPYC 9755).", "the free atom in r²SCAN, in our DFT code (1 atoms): 25 s on 8 vCPUs (AMD EPYC).", "the free atom in r²SCAN+rVV10, in our DFT code (1 atoms): 38 s on 8 vCPUs (AMD EPYC).", "the free atom in PBEsol, in our DFT code (1 atoms): 18 s on 8 vCPUs (AMD EPYC).", "the free atom in HSE06, in our DFT code (1 atoms): 29 s on 8 vCPUs (AMD EPYC).", "the free atom in DD-PBE0, in our DFT code (1 atoms): 46 s on 8 vCPUs (AMD EPYC 9755).", "the guest's own crystal, relaxed in r²SCAN, in our DFT code (2 atoms): 18 s on 8 vCPUs (AMD EPYC).", "the guest's own crystal, relaxed in r²SCAN+rVV10, in our DFT code (2 atoms): 19 s on 8 vCPUs (AMD EPYC).", "the guest's own crystal, relaxed in PBEsol, in our DFT code (2 atoms): 13 s on 8 vCPUs (AMD EPYC)."]}